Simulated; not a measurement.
{"material": "Ca₀.₅Pb₀.₅Zr₀.₅Sn₀.₅O₃/SrZr₀.₇₅Hf₀.₂₅O₃ on Ca₀.₅Pb₀.₅Zr₀.₅Sn₀.₅O₃(001)", "family": "junctions of perovskite oxides", "design": {"substrate": "Ca0.5Pb0.5Zr0.5Sn0.5O3", "face": "001", "first": "Ca0.5Pb0.5Zr0.5Sn0.5O3", "second": "SrZr0.75Hf0.25O3"}, "junction": "Ca₀.₅Pb₀.₅Zr₀.₅Sn₀.₅O₃/SrZr₀.₇₅Hf₀.₂₅O₃ on Ca₀.₅Pb₀.₅Zr₀.₅Sn₀.₅O₃(001)", "structure": "perovskite", "substrate": "Ca₀.₅Pb₀.₅Zr₀.₅Sn₀.₅O₃", "face": "(001)", "method": {"program": "dft", "version": "0.2.0 for most permittivities and relaxations of superlattices", "settings": "PAW at 520 eV. Each layer is relaxed in r²SCAN as a strained bulk crystal. Its band edges are those of a dielectric-dependent hybrid, which is PBE0 with its share of exact exchange set once to the inverse of the layer's electronic permittivity in r²SCAN. r²SCAN adds the shifts from a finer k-mesh and from spin–orbit coupling. The potentials at the atoms of an r²SCAN superlattice line up the two layers, whose middles are held while the interfaces relax, and the barriers are the mean of its two interfaces'."}, "check_against_measurements": {"summary": "The barrier for holes was compared with five measured junctions (Schafranek et al., 2011; Treske et al., 2015; Baniecki et al., 2017; Kim et al., 2019; Hoffmann et al., 2026), which are too few for a verdict. Two of the five are photoemission values that their authors think 0.3 and 0.4 eV too small, and two more junctions were left out since laboratories disagree. Its mean error was 0.58 eV in a value, more than the measured values' mean size of 0.34 eV, and 0.43 eV in a change between two junctions, which beats predicting no change (0.73 eV) only through one of the five. Two barriers calculated as 1.1 eV were measured as 0.16 and 0.30 eV, and one calculated as −0.54 eV as 0.15 eV. HSE06, which hadn't been chosen beforehand, did better on the same five, with 0.37 eV in a value and 0.16 eV in a change. The barrier for electrons did worse than predicting no change, with a mean error of 1.2 eV on six junctions, whose values were derived from valence offsets and gaps, or from tunnelling fits that their authors call underestimates (Kim et al., 2017 and 2019; Cho et al., 2021). Alloys and the gaps are unchecked.", "properties": {"barrier for holes": {"bar": "missed, with too few cases, an error in a change of 0.43 eV, against a bar of 0.35 and 0.73 for predicting no change, and an error in a value of 0.58 eV, against a bar of 0.17", "least_change_taken_as_resolved": "0.75 eV"}}, "failed": {"barrier for electrons": "an error in a change of 0.83 eV, against a bar of 0.13 and 0.27 for predicting no change"}}, "warnings": "An alloy is one small ordered cell, the interfaces are undoped, and the atoms don't vibrate. Whether a layer could be grown, or would relax its strain, separate or take another structure, is untested. Each bulk layer keeps a centre of inversion, so a ferroelectric is calculated unpolarised. The superlattice's free planes can polarise. In five junctions with a titanate, barring their moves in the plane changed the r²SCAN line-up by up to 0.05 eV. Relaxed in the DFT code's r²SCAN, eleven alloys' lattice constants lay from 0.1% below to 0.8% above the interpolated ones, so an alloy's strains can be out by that much. Two B cations in equal amounts are in rock-salt order, whose gap may be far from a random alloy's. The layers share an AO plane at one interface and a BO₂ plane at the other, and the barriers are the mean of the two. Those planes leave no charge even where the cations' valences differ, so any electron gas is left out.", "definitions": "The barrier for electrons is the second layer's conduction edge less the first's, and that for holes is the first's valence edge less the second's. Of the four methods, the last is the result, and the only one that the check against measurements speaks of. The substrate only sets the lattice in the plane. Strain is positive under tension, against a lattice that in an alloy is interpolated linearly between calculated ones.", "barriers_from_the_first_layer_into_the_second_eV": {"r²SCAN": {"electrons": -0.068, "holes": 0.934}, "HSE06": {"electrons": -0.038, "holes": 1.203}, "dielectric-dependent hybrid": {"electrons": 0.07, "holes": 1.348}, "that hybrid with spin–orbit coupling": {"electrons": 0.246, "holes": 1.333}}, "calculated_alignment": "straddling (type I)", "layers": [{"material": "Ca₀.₅Pb₀.₅Zr₀.₅Sn₀.₅O₃", "is_an_ordered_model_of_an_alloy": true, "strains_along_the_cell_vectors_in_the_plane_percent": [0.0, 0.0], "principal_strains_in_the_plane_percent": [0.0, 0.0], "strain_along_the_growth_percent": 0.09, "mean_bonds_A": {"Zr–O": 2.096, "Sn–O": 2.067}, "mean_B_O_B_angles_degrees": {"in the plane": 153.0, "across the plane": 152.0}, "electronic_permittivity_r2scan": 4.79, "share_of_exact_exchange": 0.209, "orbitals_of_the_edges_r2scan": {"valence": {"O 2p": 0.733, "Pb 6s": 0.256}, "conduction": {"O 2s": 0.149, "O 2p": 0.101, "Zr 5s": 0.014, "Zr 4d": 0.37, "Sn 5s": 0.237, "Pb 6p": 0.125}}, "gap_eV": {"r²SCAN": 3.494, "HSE06": 4.234, "dielectric-dependent hybrid": 4.62, "that hybrid with spin–orbit coupling": 4.423}, "structure_before_relaxing_A": {"symbols": ["O", "O", "O", "O", "O", "O", "O", "O", "O", "O", "O", "O", "Zr", "Sn", "Sn", "Zr", "Ca", "Pb", "Ca", "Pb"], "cell": [[5.717, 0.0, 0.0], [0.0, 5.717, 0.0], [0.0, 0.0, 8.085]], "positions": [[1.286325, 1.572175, -0.202126], [4.144825, 1.286325, 0.202126], [1.572175, 4.430675, -0.202126], [4.430675, 4.144825, 0.202126], [0.285848, 0.0, 2.02125], [2.572652, 2.8585, 2.02125], [1.286325, 1.572175, 4.244626], [4.144825, 1.286325, 3.840374], [1.572175, 4.430675, 4.244626], [4.430675, 4.144825, 3.840374], [-0.285848, 0.0, 6.06375], [3.144348, 2.8585, 6.06375], [0.0, 0.0, 0.0], [2.8585, 2.8585, 0.0], [0.0, 0.0, 4.0425], [2.8585, 2.8585, 4.0425], [2.8585, 0.0, 2.02125], [0.0, 2.8585, 2.02125], [2.8585, 0.0, 6.06375], [0.0, 2.8585, 6.06375]]}, "structure_after_relaxing_A": {"symbols": ["O", "O", "O", "O", "O", "O", "O", "O", "O", "O", "O", "O", "Zr", "Sn", "Sn", "Zr", "Ca", "Pb", "Ca", "Pb"], "cell": [[5.717, 0.0, 0.0], [0.0, 5.717, 0.0], [-0.012657, -0.018819, 8.092209]], "positions": [[1.236912, 1.609988, 7.751239], [4.00875, 1.176834, 0.385032], [1.695593, 4.521346, 7.707176], [4.467431, 4.088193, 0.34097], [0.532571, 0.00274, 2.038191], [2.440961, 3.078682, 2.008596], [1.213197, 1.603312, 4.37223], [4.035331, 1.158214, 3.642281], [1.669012, 4.539966, 4.449928], [4.491146, 4.094869, 3.719978], [5.171772, -0.021559, 6.054017], [3.263382, 2.619499, 6.083613], [-0.0, 0.0, -0.0], [2.8585, 2.8585, -0.0], [-0.006329, -0.00941, 4.046104], [2.852171, 2.84909, 4.046104], [2.901187, -0.222505, 2.007288], [-0.061655, 2.727219, 2.031093], [2.803156, 0.203686, 6.084921], [0.048998, 2.970961, 6.061116]]}}, {"material": "SrZr₀.₇₅Hf₀.₂₅O₃", "is_an_ordered_model_of_an_alloy": true, "strains_along_the_cell_vectors_in_the_plane_percent": [-1.5, -1.5], "principal_strains_in_the_plane_percent": [-1.5, -1.5], "strain_along_the_growth_percent": 1.02, "mean_bonds_A": {"Zr–O": 2.088, "Hf–O": 2.075}, "mean_B_O_B_angles_degrees": {"in the plane": 154.4, "across the plane": 158.5}, "electronic_permittivity_r2scan": 4.21, "share_of_exact_exchange": 0.237, "orbitals_of_the_edges_r2scan": {"valence": {"O 2p": 0.977, "Sr 5s": 0.009}, "conduction": {"O 2p": 0.027, "Zr 4d": 0.81, "Hf 5d": 0.162}}, "gap_eV": {"r²SCAN": 4.361, "HSE06": 5.399, "dielectric-dependent hybrid": 6.038, "that hybrid with spin–orbit coupling": 6.002}, "structure_before_relaxing_A": {"symbols": ["O", "O", "O", "O", "O", "O", "O", "O", "O", "O", "O", "O", "Zr", "Zr", "Zr", "Hf", "Sr", "Sr", "Sr", "Sr"], "cell": [[5.717, 0.0, 0.0], [0.0, 5.717, 0.0], [0.0, 0.0, 8.282718]], "positions": [[1.286325, 1.572175, -0.20707], [4.144825, 1.286325, 0.20707], [1.572175, 4.430675, -0.20707], [4.430675, 4.144825, 0.20707], [0.285847, 0.0, 2.070679], [2.572653, 2.8585, 2.070679], [1.286325, 1.572175, 4.348429], [4.144825, 1.286325, 3.934289], [1.572175, 4.430675, 4.348429], [4.430675, 4.144825, 3.934289], [-0.285847, 0.0, 6.212038], [3.144347, 2.8585, 6.212038], [0.0, 0.0, 0.0], [2.8585, 2.8585, 0.0], [0.0, 0.0, 4.141359], [2.8585, 2.8585, 4.141359], [2.8585, 0.0, 2.070679], [0.0, 2.8585, 2.070679], [2.8585, 0.0, 6.212038], [0.0, 2.8585, 6.212038]]}, "structure_after_relaxing_A": {"symbols": ["O", "O", "O", "O", "O", "O", "O", "O", "O", "O", "O", "O", "Zr", "Zr", "Zr", "Hf", "Sr", "Sr", "Sr", "Sr"], "cell": [[5.717, 0.0, 0.0], [0.0, 5.717, 0.0], [0.001052, -0.001456, 8.291954]], "positions": [[1.171561, 1.687457, 7.996708], [4.028507, 1.170356, 0.293189], [1.689546, 4.545188, 7.998765], [4.546491, 4.028086, 0.295247], [0.384311, 0.092774, 2.073805], [2.479023, 2.947699, 2.083015], [1.195977, 1.673095, 4.440077], [4.043034, 1.193423, 3.853934], [1.675018, 4.52212, 4.43802], [4.522076, 4.042449, 3.851878], [5.333742, -0.09423, 6.218149], [3.239029, 2.767844, 6.20894], [-0.0, -0.0, -0.0], [2.8585, 2.8585, -0.0], [0.000526, -0.000728, 4.145977], [2.859026, 2.857772, 4.145977], [2.88567, -0.164914, 2.080144], [-0.025867, 2.694703, 2.079431], [2.832383, 0.163458, 6.211811], [0.02692, 3.020841, 6.212523]]}}], "superlattice": {"thicknesses_A": {"Ca₀.₅Pb₀.₅Zr₀.₅Sn₀.₅O₃": 22.3, "SrZr₀.₇₅Hf₀.₂₅O₃": 26.9}, "atoms_held": [1, 3, 6, 8, 11, 14, 17, 20, 23, 26, 29, 31, 34, 36, 39, 42, 45, 48, 51, 53, 56, 59, 63, 66, 70, 73, 76, 79, 82, 85, 89, 92, 95, 98, 102, 105, 108, 111, 115, 118], "structure_before_relaxing_A": {"symbols": ["O", "O", "O", "O", "O", "O", "O", "O", "O", "O", "O", "O", "O", "O", "O", "O", "O", "O", "O", "O", "O", "O", "O", "O", "O", "O", "O", "O", "O", "O", "O", "O", "O", "Zr", "Zr", "Zr", "Sn", "Sn", "Sn", "Sn", "Sn", "Zr", "Zr", "Zr", "Ca", "Ca", "Ca", "Pb", "Pb", "Pb", "Ca", "Ca", "Pb", "Pb", "Pb", "O", "O", "O", "O", "O", "O", "O", "O", "O", "O", "O", "O", "O", "O", "O", "O", "O", "O", "O", "O", "O", "O", "O", "O", "O", "O", "O", "O", "O", "O", "O", "O", "O", "O", "O", "O", "O", "O", "O", "Zr", "Zr", "Zr", "Zr", "Zr", "Zr", "Zr", "Zr", "Zr", "Zr", "Hf", "Hf", "Hf", "Sr", "Sr", "Sr", "Sr", "Sr", "Sr", "Sr", "Sr", "Sr", "Sr", "Sr", "Sr", "Sr"], "cell": [[5.717, 0.0, 0.0], [0.0, 5.717, 0.0], [-0.031388, -0.056484, 49.202425]], "positions": [[1.218181, 1.572323, 48.861455], [1.236912, 1.609988, 7.751239], [1.224255, 1.591169, 15.843448], [3.996093, 1.158015, 8.477241], [3.983436, 1.139196, 16.56945], [1.676862, 4.483681, 48.817392], [1.695593, 4.521346, 7.707176], [1.682936, 4.502527, 15.799385], [4.454774, 4.069374, 8.433179], [4.442117, 4.050555, 16.525388], [0.532571, 0.00274, 2.038191], [0.519914, 5.700921, 10.1304], [0.507257, 5.682102, 18.222609], [2.440961, 3.078682, 2.008596], [2.428304, 3.059863, 10.100805], [2.415647, 3.041044, 18.193014], [1.213197, 1.603312, 4.37223], [1.20054, 1.584493, 12.464439], [1.187883, 1.565674, 20.556648], [4.035331, 1.158214, 3.642281], [4.022674, 1.139395, 11.73449], [4.010017, 1.120576, 19.826699], [1.669012, 4.539966, 4.449928], [1.656355, 4.521147, 12.542137], [1.643698, 4.502328, 20.634346], [4.491146, 4.094869, 3.719978], [4.478489, 4.07605, 11.812187], [4.465832, 4.057231, 19.904396], [5.171772, 5.695441, 6.054017], [5.159115, 5.676622, 14.146226], [3.263382, 2.619499, 6.083613], [3.250725, 2.60068, 14.175822], [3.238068, 2.581861, 22.268031], [0.0, 0.0, 0.0], [5.704343, 5.698181, 8.092209], [5.691686, 5.679362, 16.184418], [2.845843, 2.839681, 8.092209], [2.833186, 2.820862, 16.184418], [5.710671, 5.70759, 4.046104], [5.698014, 5.688771, 12.138313], [5.685357, 5.669952, 20.230522], [2.852171, 2.84909, 4.046104], [2.839514, 2.830271, 12.138313], [2.826857, 2.811452, 20.230522], [2.901187, 5.494495, 2.007288], [2.88853, 5.475676, 10.099497], [2.875873, 5.456857, 18.191706], [5.655345, 2.727219, 2.031093], [5.642688, 2.7084, 10.123302], [5.630031, 2.689581, 18.215511], [2.803156, 0.203686, 6.084921], [2.790499, 0.184867, 14.17713], [0.048998, 2.970961, 6.061116], [0.036341, 2.952142, 14.153325], [0.023684, 2.933323, 22.245534], [1.135965, 1.636797, 24.031317], [1.137017, 1.635341, 32.323271], [1.138069, 1.633885, 40.615225], [3.993963, 1.11824, 24.619752], [3.995015, 1.116784, 32.911706], [3.996067, 1.115328, 41.20366], [4.028507, 1.170356, 0.293189], [1.65395, 4.494528, 24.033374], [1.655002, 4.493072, 32.325328], [1.656054, 4.491616, 40.617282], [4.511947, 3.97597, 24.62181], [4.512999, 3.974514, 32.913764], [4.514051, 3.973058, 41.205718], [4.546491, 4.028086, 0.295247], [0.349767, 0.040658, 26.400368], [0.350819, 0.039202, 34.692322], [0.351871, 0.037746, 42.984276], [2.444479, 2.895583, 26.409578], [2.445531, 2.894127, 34.701532], [2.446583, 2.892671, 42.993486], [1.161433, 1.620979, 28.76664], [1.162485, 1.619523, 37.058594], [1.163537, 1.618067, 45.350548], [4.00849, 1.141307, 28.180497], [4.009542, 1.139851, 36.472451], [4.010594, 1.138395, 44.764405], [1.640474, 4.470004, 28.764583], [1.641526, 4.468548, 37.056537], [1.642578, 4.467092, 45.348491], [4.487532, 3.990333, 28.178441], [4.488584, 3.988877, 36.470395], [4.489636, 3.987421, 44.762349], [5.298146, 5.57211, 22.252758], [5.299198, 5.570654, 30.544712], [5.30025, 5.569198, 38.836666], [5.301302, 5.567742, 47.12862], [3.204485, 2.715728, 30.535503], [3.205537, 2.714272, 38.827457], [3.206589, 2.712816, 47.119411], [5.682456, 5.664884, 24.326563], [5.683508, 5.663428, 32.618517], [5.68456, 5.661972, 40.910471], [2.823956, 2.806384, 24.326563], [2.825008, 2.804928, 32.618517], [2.82606, 2.803472, 40.910471], [2.8585, 2.8585, -0.0], [5.682982, 5.664156, 28.47254], [5.684034, 5.6627, 36.764494], [5.685086, 5.661244, 45.056448], [2.824482, 2.805656, 28.47254], [2.825534, 2.8042, 36.764494], [2.826586, 2.802744, 45.056448], [2.851126, 5.49997, 26.406707], [2.852178, 5.498514, 34.698661], [2.85323, 5.497058, 42.990615], [5.656589, 2.642587, 26.405994], [5.657641, 2.641131, 34.697948], [5.658693, 2.639675, 42.989902], [2.796787, 0.112798, 22.24642], [2.797839, 0.111342, 30.538374], [2.798891, 0.109886, 38.830328], [2.799943, 0.10843, 47.122282], [-0.007624, 2.968725, 30.539086], [-0.006572, 2.967269, 38.83104], [-0.00552, 2.965813, 47.122994]]}, "structure_after_relaxing_A": {"symbols": ["O", "O", "O", "O", "O", "O", "O", "O", "O", "O", "O", "O", "O", "O", "O", "O", "O", "O", "O", "O", "O", "O", "O", "O", "O", "O", "O", "O", "O", "O", "O", "O", "O", "Zr", "Zr", "Zr", "Sn", "Sn", "Sn", "Sn", "Sn", "Zr", "Zr", "Zr", "Ca", "Ca", "Ca", "Pb", "Pb", "Pb", "Ca", "Ca", "Pb", "Pb", "Pb", "O", "O", "O", "O", "O", "O", "O", "O", "O", "O", "O", "O", "O", "O", "O", "O", "O", "O", "O", "O", "O", "O", "O", "O", "O", "O", "O", "O", "O", "O", "O", "O", "O", "O", "O", "O", "O", "O", "O", "Zr", "Zr", "Zr", "Zr", "Zr", "Zr", "Zr", "Zr", "Zr", "Zr", "Hf", "Hf", "Hf", "Sr", "Sr", "Sr", "Sr", "Sr", "Sr", "Sr", "Sr", "Sr", "Sr", "Sr", "Sr", "Sr"], "cell": [[5.717, 0.0, 0.0], [0.0, 5.717, 0.0], [-0.031388, -0.056484, 49.202425]], "positions": [[1.137226, 1.596422, 48.818554], [1.236912, 1.609988, 7.751239], [1.217613, 1.596547, 15.838676], [3.996093, 1.158015, 8.477241], [3.978217, 1.130221, 16.562322], [1.608379, 4.437147, 48.829611], [1.695593, 4.521346, 7.707176], [1.68926, 4.506814, 15.801516], [4.454774, 4.069374, 8.433179], [4.450222, 4.042123, 16.520676], [0.529129, -0.019399, 2.042353], [0.519914, 5.700921, 10.1304], [0.498144, 5.697158, 18.209516], [2.451336, 3.086226, 2.019306], [2.428304, 3.059863, 10.100805], [2.417415, 3.022281, 18.173476], [1.219051, 1.603915, 4.372889], [1.20054, 1.584493, 12.464439], [1.184547, 1.559352, 20.546722], [4.033542, 1.157571, 3.65014], [4.022674, 1.139395, 11.73449], [4.00759, 1.115592, 19.855393], [1.673422, 4.545426, 4.454608], [1.656355, 4.521147, 12.542137], [1.591104, 4.448489, 20.535613], [4.492624, 4.099828, 3.705621], [4.478489, 4.07605, 11.812187], [4.426447, 4.084123, 19.90591], [5.172552, 5.693792, 6.054168], [5.159115, 5.676622, 14.146226], [3.267387, 2.6236, 6.090167], [3.250725, 2.60068, 14.175822], [3.203781, 2.702773, 22.280887], [-0.003683, 0.009122, -0.002475], [5.704343, 5.698181, 8.092209], [5.689525, 5.681168, 16.177951], [2.845843, 2.839681, 8.092209], [2.836285, 2.817286, 16.176922], [5.711096, 5.713729, 4.047505], [5.698014, 5.688771, 12.138313], [5.68424, 5.664408, 20.214499], [2.858101, 2.847015, 4.052055], [2.839514, 2.830271, 12.138313], [2.816029, 2.808138, 20.215148], [2.88927, 5.489131, 2.050805], [2.88853, 5.475676, 10.099497], [2.869124, 5.445941, 18.180634], [5.677983, 2.77238, 2.005238], [5.642688, 2.7084, 10.123302], [5.639812, 2.698522, 18.219108], [2.803938, 0.205734, 6.089056], [2.790499, 0.184867, 14.17713], [0.05519, 2.97507, 6.060841], [0.036341, 2.952142, 14.153325], [0.000841, 2.865596, 22.290106], [1.140997, 1.64446, 24.089813], [1.137017, 1.635341, 32.323271], [1.136527, 1.633001, 40.613646], [4.01582, 1.138791, 24.65989], [3.995015, 1.116784, 32.911706], [3.995266, 1.114971, 41.202037], [3.943187, 1.080776, 0.349464], [1.691399, 4.529353, 24.098531], [1.655002, 4.493072, 32.325328], [1.655062, 4.490877, 40.612681], [4.494256, 4.005979, 24.697283], [4.512999, 3.974514, 32.913764], [4.511807, 3.972335, 41.203251], [4.531953, 4.008298, 0.235043], [0.353636, 0.044809, 26.413422], [0.350819, 0.039202, 34.692322], [0.352593, 0.031712, 42.980571], [2.439069, 2.886406, 26.435056], [2.445531, 2.894127, 34.701532], [2.440879, 2.895181, 42.987025], [1.165981, 1.616111, 28.784116], [1.162485, 1.619523, 37.058594], [1.167057, 1.608248, 45.337472], [4.015332, 1.143865, 28.195628], [4.009542, 1.139851, 36.472451], [4.011083, 1.139939, 44.7348], [1.641344, 4.466859, 28.779406], [1.641526, 4.468548, 37.056537], [1.624805, 4.449628, 45.351706], [4.487121, 3.990218, 28.191841], [4.488584, 3.988877, 36.470395], [4.479777, 3.990598, 44.754534], [5.296287, 5.671014, 22.261885], [5.296831, 5.567894, 30.550782], [5.30025, 5.569198, 38.836666], [5.276444, 5.581379, 47.124143], [3.209591, 2.714156, 30.544534], [3.205537, 2.714272, 38.827457], [3.22787, 2.682658, 47.103438], [5.682765, 5.645471, 24.34199], [5.683508, 5.663428, 32.618517], [5.683606, 5.660823, 40.909485], [2.833275, 2.809383, 24.373109], [2.825008, 2.804928, 32.618517], [2.824556, 2.802485, 40.906553], [2.841232, 2.833933, -0.039246], [5.685458, 5.660882, 28.482654], [5.684034, 5.6627, 36.764494], [5.676848, 5.664506, 45.052894], [2.826609, 2.804616, 28.490845], [2.825534, 2.8042, 36.764494], [2.825267, 2.795957, 45.042863], [2.852275, 5.502353, 26.426281], [2.852178, 5.498514, 34.698661], [2.849283, 5.49245, 42.980488], [5.657473, 2.626444, 26.434077], [5.657641, 2.641131, 34.697948], [5.655817, 2.638421, 42.984232], [2.791167, 0.094015, 22.262036], [2.799828, 0.112085, 30.546721], [2.798891, 0.109886, 38.830328], [2.786224, 0.093715, 47.111645], [-0.007625, 2.969176, 30.547138], [-0.006572, 2.967269, 38.83104], [0.000889, 2.990959, 47.090795]]}}, "run_times": ["r²SCAN relaxation of a strained layer in the DFT code, 4 runs (20 atoms): 49 to 159 s each on 16 vCPUs (AMD EPYC, Intel Xeon).", "r²SCAN bands and permittivity of a strained layer in the DFT code, 2 runs (20 atoms): 143 to 177 s each on 16 vCPUs (AMD EPYC, Intel Xeon).", "r²SCAN, HSE06, dielectric-dependent hybrid and spin–orbit levels of a strained layer in the DFT code, 2 runs (20 atoms): 243 to 272 s each on 16 vCPUs (AMD EPYC).", "r²SCAN relaxation of the superlattice (120 atoms): 293 s on 16 vCPUs (AMD EPYC)."]}